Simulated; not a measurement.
{"formula": "Ti2PdAl", "space_group": "P4/mmm", "property": "orbital make-up of the electronic states", "method": {"name": "r²SCAN, with Löwdin's projections of the states", "program": "our DFT code", "known_error": "In our tests on 61 crystals, our DFT code and VASP agreed within 0.05 eV on a centre and 1 point on a share nine times in ten, but another choice of orbitals often changes a share by 10 to 60% of itself, and typically moves a centre by 0.1 eV, or by 0.3 for an early metal's d and 0.7 for a metal's p."}, "notes": ["Our DFT code projects the states on free atoms' orbitals, made orthogonal by Löwdin's method, and our own script averages over energy, so counts and shares are approximate.", "A shell's centre is the mean energy of the middle 80% of its filled states, over all its element's atoms, and its marks are the means around their 10% and 90% points. Its count includes its share of the bonds, so a formally empty shell has one too.", "Energies are from the Fermi level, and states are counted down to −12 eV, or −17 for Ti 3d and Al 3p. A shell may have gaps between its marks, so its centre is a mean and needn't be a level. Weight in a distant band can pull a mark far out, and the centre too.", "Densities of states are of both spins, and are converged to about 5%, except beside narrow peaks and in dips. Those at the Fermi level are averaged over about 0.1 eV, so beside a steep edge they take in its tail.", "The rest of the states lies in shells that aren't named, such as most elements' outer s, or in no orbital, as between the atoms. Most metals' empty p shells aren't projected on, so their neighbours' counts and shares take in part of that weight.", "The remaining notes are on the crystal's structure and ground state.", "r²SCAN can give a metal moments that are too large, or that the real one lacks, and can choose the wrong order."], "values": {"filled_shells": {"Ti 3d": {"electrons_per_atom": 2.9, "centre_eV": -1.65, "lower_mark_eV": -4.3, "upper_mark_eV": -0.3}, "Pd 4d": {"electrons_per_atom": 9.2, "centre_eV": -3.84, "lower_mark_eV": -4.8, "upper_mark_eV": -2.2}, "Al 3p": {"electrons_per_atom": 2.5, "centre_eV": -2.85, "lower_mark_eV": -5.3, "upper_mark_eV": -0.7}}, "states_at_the_fermi_level_per_eV_per_atom": 0.57, "mean_states_per_eV_per_atom_in_ranges_from_the_fermi_level": {"−1.5 to 0 eV": 0.81, "−0.3 to 0 eV": 0.59, "0 to 0.3 eV": 0.75, "0 to 1.5 eV": 0.8}, "shares_at_the_fermi_level_percent": {"Ti 3d": 66, "Al 3p": 11, "Pd 4d": 10, "the rest": 13}, "states_at_the_fermi_level_per_eV_per_atom_of_its_element": {"Ti 3d": 0.76, "Pd 4d": 0.22, "Al 3p": 0.26}}, "structure": {"cell": {"a": 3.888, "c": 4.165}, "sites": [["Ti", "2e", 0, 0.5, 0.5], ["Pd", "1a", 0, 0, 0], ["Al", "1c", 0.5, 0.5, 0]], "relaxed_in": "r²SCAN", "starting_structure": "a calculated one from the Alexandria database"}, "ground_state": {"method": "r²SCAN", "program": "our DFT code", "energy_above_hull_meV_per_atom": 6, "magnetic_order": "antiferromagnetic"}, "notes_on_the_results": {"notes": ["Within 1.5 eV of the Fermi level the density of states, per eV and atom and averaged over about 0.1 eV, is highest (1.03) at +0.90 eV. Within 1.5 eV of the Fermi level it is lowest (0.56) at −0.05 eV."]}, "run_times": {"this_property": ["Our DFT code, r²SCAN single point with density of states (8 atoms, 405 k-points, 2,312-point k-mesh for the density of states, spin-polarised): 17 s on 16 vCPUs (AMD EPYC)."]}}